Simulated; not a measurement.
{"material": "amorphous Zr₆₄Al₁₇Hf₁₄La₅ oxynitride with 38% N", "nominal_atomic_percent": {"Al": 6.57, "Hf": 5.41, "La": 1.93, "N": 23.32, "O": 38.05, "Zr": 24.73}, "how_its_cells_were_made": "The learned potential PET-MAD-S 1.6 cooled 6 melts of about 100 atoms (starting temperature 3700 to 4500 K) at 81 to 280 K/ps, with its pressure corrected to DFT's, to 45% of their starting temperature, and then to 300 K in a few ps. VASP, in r²SCAN+rVV10 without spin, then relaxed each glass's atoms and volume at 0 K. Springs kept the hot anions from pairing. So fast a quench leaves more disorder than a real glass has, and the composition may really crystallise or unmix.", "cell": "Number 2 of 6. One cell's values scatter about the glass's.", "atoms_in_the_cell": {"Al": 6, "Hf": 6, "La": 2, "N": 24, "O": 40, "Zr": 26}, "structure": {"method": "A learned potential's quench, last relaxed in r²SCAN+rVV10 by our DFT code.", "cubic_cell_side_angstrom": 11.118, "positions_angstrom": {"Al": [[1.8, 9.18, 2.7], [10.84, 6.61, 3.88], [0.89, 7.84, 8.13], [6.85, 8.49, 8.33], [5.02, 5.79, 5.65], [9.43, 1.28, 4.57]], "Hf": [[10.19, 3.7, 2.41], [6.66, 0.53, 2.51], [9.34, 7.51, 6.47], [6.94, 5.18, 8.16], [3.52, 0.18, 4.64], [9.98, 9.1, 9.98]], "La": [[3.66, 5.95, 8.37], [3.05, 8.43, 11.1]], "N": [[8.38, 5.78, 6.91], [2.76, 8.55, 8.0], [0.44, 3.43, 6.54], [5.89, 4.39, 10.64], [0.29, 2.18, 9.28], [10.25, 10.76, 0.13], [5.26, 4.61, 7.03], [10.17, 10.9, 8.4], [5.79, 0.67, 0.63], [2.4, 9.51, 4.37], [9.29, 3.99, 4.19], [10.85, 1.86, 3.43], [7.79, 9.0, 6.79], [5.29, 10.78, 3.69], [5.66, 5.12, 4.02], [2.23, 4.22, 4.25], [1.31, 0.57, 5.62], [11.1, 5.55, 2.4], [2.91, 1.56, 3.16], [2.54, 3.9, 9.5], [10.45, 4.86, 10.57], [5.13, 7.71, 5.28], [5.94, 6.96, 8.66], [1.2, 5.99, 7.91]], "O": [[4.22, 2.08, 5.49], [3.46, 10.84, 10.26], [3.88, 7.18, 2.48], [4.02, 2.38, 11.1], [0.27, 10.12, 2.87], [1.44, 6.88, 4.32], [7.15, 3.13, 8.39], [0.72, 8.1, 10.03], [7.93, 8.76, 9.8], [7.11, 8.61, 3.78], [5.68, 9.79, 8.75], [6.65, 0.51, 6.33], [5.78, 2.46, 2.81], [1.4, 7.79, 1.75], [4.2, 6.41, 10.67], [4.26, 10.11, 6.24], [10.27, 2.3, 0.86], [4.82, 1.66, 8.56], [0.48, 8.49, 6.35], [9.72, 7.92, 0.64], [7.14, 7.01, 1.69], [8.09, 1.54, 3.49], [2.86, 10.06, 1.64], [9.72, 7.94, 3.97], [10.51, 5.92, 5.5], [8.29, 4.24, 1.85], [1.79, 1.28, 0.55], [8.02, 2.38, 10.76], [7.29, 3.26, 5.65], [2.02, 5.67, 0.54], [5.48, 8.64, 0.15], [2.24, 0.68, 8.07], [9.43, 1.75, 6.36], [7.94, 5.87, 9.93], [9.5, 10.7, 5.14], [3.27, 6.14, 6.02], [7.71, 10.1, 1.52], [3.67, 4.39, 2.05], [7.7, 0.38, 9.27], [10.12, 7.89, 8.24]], "Zr": [[3.75, 10.37, 8.29], [8.51, 8.41, 2.27], [4.06, 3.28, 3.71], [5.67, 7.09, 3.25], [6.57, 10.21, 10.67], [0.59, 4.27, 8.98], [3.1, 8.25, 5.83], [2.43, 1.79, 9.75], [7.25, 3.66, 3.68], [5.75, 2.47, 6.87], [3.7, 0.73, 1.3], [0.32, 9.99, 4.99], [2.27, 5.85, 2.63], [6.03, 2.33, 10.14], [9.32, 4.0, 6.12], [0.12, 6.47, 0.46], [0.29, 1.21, 7.45], [6.21, 6.73, 10.72], [6.18, 9.58, 5.32], [1.26, 2.38, 4.64], [0.18, 0.68, 1.59], [8.47, 4.3, 10.99], [3.77, 4.43, 0.07], [8.36, 11.06, 7.26], [9.64, 1.18, 10.11], [1.31, 5.31, 5.93]]}}, "density": {"method": "The volume that VASP's r²SCAN+rVV10 gave after the learned potential's quench.", "known_error": "It was 4% from the measured density (root mean square) in 45 oxide glasses and dense films.", "g_per_cm3": 5.87}, "thermal_conductivity": {"method": "Calculated by the harmonic theory of Allen and Feldman, in r²SCAN+rVV10 without spin, by our plane-wave PAW DFT code. That relaxed the cell's atoms again at its volume, to 0.003 eV/Å, and found its force constants by perturbation theory, at 500 eV and Γ. They were interpolated to 4×4×4 wavevectors, with the long-ranged forces of the Born charges. A mode's diffusivity sums its couplings to the others by the heat flux, and we gave that sum's delta function a Gaussian's standard deviation of 1.1 meV, which is four spacings of the lower half of the modes. The modes have Bose–Einstein statistics, and the structure is frozen at every temperature. Anharmonicity, the long free paths of sound waves, any electrons' heat and a film's interfaces are left out.", "known_error": "It usually reads low, and it failed its check on films. For about 55 bulk oxide glasses at room temperature, it gave a median 0.8 of the measured value, and 0.65 to 1.1 for eight in ten. About a quarter of those were measured as diffusivities, which we multiplied by our own heat capacities. For 19 oxide and nitride films the median was 0.8 too, but that range was 0.5 to 1.6, and it predicted the changes between one laboratory's films no better than assuming none. In–Zn and In–Ga–Zn oxides read 0.45 to 0.75, and no oxide of Hf or Zr could be checked. Other temperatures are nearly unchecked, and the cold values can be much lower still, as Si₃N₄'s was at 100 K.", "at_300_k_w_per_m_k": 0.884, "along_x_y_and_z_at_300_k_w_per_m_k": [0.895, 0.897, 0.86], "by_temperature_w_per_m_k": {"100 K": 0.437, "150 K": 0.608, "200 K": 0.733, "250 K": 0.822, "300 K": 0.884, "400 K": 0.962, "500 K": 1.01, "600 K": 1.03}}, "dielectric_response": {"method": "Perturbation theory in r²SCAN+rVV10 by our DFT code, on a shifted 2×2×2 mesh, with the ions' part from the harmonic modes at Γ. One soft mode can dominate that part in a cell.", "known_error": "These weren't themselves checked against measurements. In 356 oxide cells both constants were a median 2% above those of a method in VASP, whose static constant erred by about 25% against measured oxides. That one was 1.6 to 1.8 times too high for five of nine films with much La or Zr, and only 0.4 to 0.6 of the four highest measured constants, those of Nb₂O₅, SrTa₂O₆, LaLuO₃ and a bismuth borate.", "electronic_dielectric_constant": 5.48, "static_dielectric_constant": 23.2, "mean_born_charges_e": {"Al": 2.91, "Hf": 4.79, "La": 4.21, "N": -3.21, "O": -2.64, "Zr": 4.92}}, "notes_on_the_results": {"remarks": ["1 of the 6 melts showed Bragg peaks at first, and ended amorphous only when cooled again, faster."]}, "run_times": ["r²SCAN+rVV10 relaxation, perturbation theory with a field and Allen–Feldman sums in our DFT code (104 atoms): 672 s on 16 vCPUs (AMD EPYC)."]}